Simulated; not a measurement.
{"formula": "AlF3", "space_group": "P4/nmm", "property": "dielectric response", "method": {"name": "r²SCAN perturbation theory, at 0 K", "program": "dft", "known_error": "In our tests against measurements, in r²SCAN, electronic permittivities of main-group and closed-shell compounds were typically 4% too high (65 crystals), and static ones under 20 were 4% off (85, mostly measured at room temperature)."}, "notes": ["The indices and the reflectance, at normal incidence, hold well below the gap and above the vibrations, and the polarisability is by Clausius and Mossotti's relation. A single permittivity is a mean over directions, and the single index and the reflectance follow from the mean electronic permittivity. The principal indices are listed lowest first, and the birefringence is their spread.", "Tensors have x along a and y in the plane of a and b, and a Born tensor is that of the atom at its site's listed position, with a row for each direction of the field. An element's sites are numbered in the structure's order.", "The listed frequencies are harmonic, at Γ and transverse, with each degenerate set given once. Stability away from Γ wasn't calculated.", "The remaining notes are on the crystal's structure and ground state.", "A real form can lie above another if it is made at high pressure or temperature. DFT can also misrank two forms, as r²SCAN puts rutile above anatase, and hcp Co above bcc.", "The gap of a halide in r²SCAN is typically 25 to 35% too narrow, by our tests."], "caution": "Some of these results are doubtful; see the notes after them.", "values": {"static_permittivity": 4.65, "electronic_permittivity": 1.85, "ionic_permittivity": 2.8, "refractive_index": 1.36, "principal_refractive_indices": [1.358, 1.361, 1.361], "birefringence": 0.003, "reflectance_below_the_gap": 0.023, "electronic_polarisability_Å3_per_formula_unit": 2.46, "static_permittivity_tensor": [[4.79, 0, 0], [0, 4.79, 0], [0, 0, 4.35]], "electronic_permittivity_tensor": [[1.85, 0, 0], [0, 1.85, 0], [0, 0, 1.85]], "born_charges_e": [{"site": "Al1", "mean": 2.99, "tensor": [[2.99, 0, 0], [0, 2.99, 0], [0, 0, 2.98]]}, {"site": "Al2", "mean": 2.96, "tensor": [[2.94, 0, 0], [0, 2.94, 0], [0, 0, 3.01]]}, {"site": "Al3", "mean": 2.99, "tensor": [[3.04, 0.1, -0.09], [0.1, 3.04, -0.09], [-0.15, -0.15, 2.89]]}, {"site": "Al4", "mean": 2.91, "tensor": [[2.81, 0, 0], [0, 3.0, -0.17], [0, -0.21, 2.91]]}, {"site": "F1", "mean": -1.0, "tensor": [[-0.66, 0, 0], [0, -0.66, 0], [0, 0, -1.69]]}, {"site": "F2", "mean": -0.98, "tensor": [[-0.72, 0, 0], [0, -0.72, 0], [0, 0, -1.51]]}, {"site": "F3", "mean": -0.95, "tensor": [[-0.65, 0, 0], [0, -1.42, 0], [0, 0, -0.78]]}, {"site": "F4", "mean": -0.96, "tensor": [[-0.9, -0.12, -0.28], [-0.12, -0.9, -0.28], [-0.28, -0.28, -1.08]]}, {"site": "F5", "mean": -0.98, "tensor": [[-0.67, 0, 0], [0, -1.54, 0.14], [0, 0.12, -0.72]]}, {"site": "F6", "mean": -1.0, "tensor": [[-1.13, -0.44, -0.1], [-0.44, -1.13, -0.1], [-0.1, -0.1, -0.74]]}, {"site": "F7", "mean": -0.99, "tensor": [[-0.76, -0.16, -0.17], [-0.15, -1.14, -0.44], [-0.15, -0.45, -1.07]]}], "infrared_active_frequencies_cm-1": [96, 117, 142, 166, 185, 199, 209, 213, 241, 243, 252, 258, 276, 290, 291, 300, 305, 316, 327, 344, 366, 372, 389, 414, 476, 477, 498, 499, 510, 534, 542, 579, 584, 589, 636, 646, 656, 657, 680, 728, 730, 771, 790], "permittivity_that_each_adds": [0.01, 0.01, 0.0, 0.0, 0.0, 0.0, 0.02, 0.0, 0.0, 0.02, 0.0, 0.02, 0.1, 0.05, 0.0, 0.08, 0.02, 0.96, 0.43, 0.0, 0.0, 0.01, 0.23, 0.05, 0.0, 0.01, 0.01, 0.03, 0.07, 0.01, 0.05, 0.0, 0.03, 0.0, 0.0, 0.1, 0.06, 0.21, 0.04, 0.01, 0.13, 0.0, 0.0], "other_optical_frequencies_cm-1": [13, 38, 63, 107, 125, 128, 129, 132, 137, 142, 144, 150, 159, 164, 171, 181, 189, 200, 203, 205, 206, 207, 225, 226, 226, 228, 230, 230, 234, 247, 250, 253, 259, 263, 272, 279, 288, 290, 298, 301, 302, 302, 314, 318, 329, 330, 336, 344, 346, 351, 355, 358, 366, 369, 376, 379, 381, 397, 405, 413, 430, 430, 449, 463, 470, 481, 484, 487, 507, 508, 517, 519, 530, 552, 568, 569, 576, 577, 586, 588, 599, 616, 623, 630, 642, 648, 663, 675, 708, 713, 719, 729, 729, 769, 777, 789], "highest_polar_longitudinal_frequency_cm-1": 822}, "measured": ["Measured on AlF3 (triclinic): refractive index 1.38 (at 589 nm).", "Measured on AlF3 (R-3c): refractive index 1.38 (average index).", "Measured on AlF3 (R-3c): refractive index 1.35 (at 500 nm).", "Measured on AlF3 (R-3c): static permittivity 6."], "structure": {"origin_choice": 2, "cell": {"a": 10.2, "c": 7.188}, "sites": [["Al", "2c", 0.25, 0.25, 0.0907], ["Al", "2c", 0.25, 0.25, 0.5876], ["Al", "4d", 0, 0, 0], ["Al", "8i", 0.25, 0.5864, 0.6715], ["F", "2c", 0.25, 0.25, 0.3378], ["F", "2c", 0.25, 0.25, 0.8412], ["F", "4f", 0.75, 0.25, 0.2448], ["F", "8h", 0.1267, 0.8733, 0.5], ["F", "8i", 0.25, 0.0764, 0.5887], ["F", "8j", 0.1212, 0.1212, 0.0909], ["F", "16k", 0.0516, 0.6225, 0.1629]], "relaxed_in": "r²SCAN", "starting_structure": "a measured one from the Crystallography Open Database"}, "ground_state": {"method": "r²SCAN", "program": "dft", "energy_above_hull_meV_per_atom": 23, "magnetic_order": "none"}, "notes_on_the_results": {"notes": ["Of the 2.80 that the ions add to the mean permittivity, 0.96 comes from the vibration at 316 cm⁻¹ (kinetic energy 61% F and 39% Al), 0.43 from that at 327 cm⁻¹ (53% F and 47% Al) and 0.23 from that at 389 cm⁻¹ (61% F and 39% Al). The polar vibrations' mean frequency, weighted by what each adds and taken over inverse squares, is 363 cm⁻¹. That leaves out those under 276 cm⁻¹, which together add only 0.09.", "The lowest optical vibration's kinetic energy is 97% F, and the highest one's 72% F and 28% Al.", "The lowest frequency is too near zero to tell whether the crystal would distort, since for such a vibration a real one under 20 cm⁻¹ can't be told from an imaginary one.", "The structure's symmetry forbids piezoelectricity.", "The remaining notes are on the crystal's structure and ground state.", "The crystal lies 23 meV per atom above another structure of this formula, a measured one (COD 1000467) in space group R-3c."]}, "run_times": {"this_property": ["r²SCAN DFPT Γ-point phonons, permittivity and Born charges with their ground state (64 atoms, 16 k-points, further k-points of its own for the field's response): 3.8 min on 16 vCPUs (AMD EPYC)."]}}